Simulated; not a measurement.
{"formula": "KIn2AcI6", "space_group": "R3", "property": "orbital make-up of the electronic states", "method": {"name": "r²SCAN+rVV10, with Löwdin's projections of the states", "program": "our DFT code", "known_error": "In our tests on 61 crystals, our DFT code and VASP agreed within 0.05 eV on a centre and 1 point on a share nine times in ten, but another choice of orbitals often changes a share by 10 to 60% of itself, and typically moves a centre by 0.1 eV, or by 0.3 for an early metal's d and 0.7 for a metal's p."}, "notes": ["Our DFT code projects the states on free atoms' orbitals, made orthogonal by Löwdin's method, and our own script averages over energy, so counts and shares are approximate.", "A shell's centre is the mean energy of the middle 80% of its filled states, over all its element's atoms, and its marks are the means around their 10% and 90% points. Its count includes its share of the bonds, so a formally empty shell has one too.", "Energies are from the valence-band top, and states are counted down to −12 eV, or −17 for K 3p, In 5s, In 5p, Ac 6d and I 5p. A shell may have gaps between its marks, so its centre is a mean and needn't be a level. Weight in a distant band can pull a mark far out, and the centre too.", "The shares of the highest filled and the lowest empty state are means over any states that are degenerate with them. Those within 0.3 eV can differ, since a flatter band nearby can outweigh that state.", "The rest of the states lies in shells that aren't named, such as most elements' outer s, or in no orbital, as between the atoms. Most metals' empty p shells aren't projected on, so their neighbours' counts and shares take in part of that weight.", "The d shell of Ac is wide enough to take in part of the neighbours' states, so its weight in the filled states can be too high.", "The f shell of Ac is empty in the free atom, so its count is mixed in from other states, and its weight in the filled states depends much on the projection.", "These states are calculated without spin–orbit coupling, which would split I 5p and In 5p.", "The remaining notes are on the crystal's structure and ground state.", "The gap of a halide in r²SCAN+rVV10 is typically 25 to 35% too narrow, by our tests.", "With spin–orbit coupling a gap in r²SCAN+rVV10 is usually too narrow, so it needn't be nearer the real one than the gap without."], "values": {"filled_shells": {"K 3p": {"electrons_per_atom": 6.0, "centre_eV": -13.74, "lower_mark_eV": -13.8, "upper_mark_eV": -13.7}, "In 5s": {"electrons_per_atom": 2.0, "centre_eV": -2.77, "lower_mark_eV": -4.6, "upper_mark_eV": -0.3}, "In 5p": {"electrons_per_atom": 1.0, "centre_eV": null, "lower_mark_eV": null, "upper_mark_eV": -1.7}, "Ac 6d": {"electrons_per_atom": 1.7, "centre_eV": null, "lower_mark_eV": null, "upper_mark_eV": -1.4}, "Ac 5f": {"electrons_per_atom": 0.4, "centre_eV": -1.93, "lower_mark_eV": -3.5, "upper_mark_eV": -0.9}, "I 5p": {"electrons_per_atom": 5.3, "centre_eV": -2.13, "lower_mark_eV": -3.3, "upper_mark_eV": -1.3}}, "shares_within_0.3_eV_of_the_valence_band_top_percent": {"I 5p": 48, "In 5s": 42, "Ac 6d": 4, "In 5p": 3, "Ac 5f": 1, "the rest": 2}, "shares_within_0.3_eV_of_the_conduction_band_bottom_percent": {"In 5p": 46, "Ac 6d": 35, "I 5p": 7, "Ac 5f": 1, "the rest": 11}, "shares_of_the_highest_filled_state_percent": {"I 5p": 48, "In 5s": 42, "Ac 6d": 4, "In 5p": 3, "Ac 5f": 1, "the rest": 1}, "shares_of_the_lowest_empty_state_percent": {"In 5p": 51, "Ac 6d": 32, "I 5p": 5, "Ac 5f": 1, "the rest": 11}}, "structure": {"cell": {"a": 8.76, "c": 21.598}, "sites": [["K", "3a", 0, 0, 0], ["In", "3a", 0, 0, 0.2075], ["In", "3a", 0, 0, 0.7214], ["Ac", "3a", 0, 0, 0.5152], ["I", "9b", 0.0093, 0.3833, 0.7729], ["I", "9b", 0.0533, 0.6797, 0.2797]], "relaxed_in": "r²SCAN+rVV10", "starting_structure": "a calculated one from the Alexandria database"}, "ground_state": {"method": "r²SCAN+rVV10", "program": "our DFT code", "energy_above_hull_meV_per_atom": 83, "magnetic_order": "none"}, "notes_on_the_results": {"notes": ["Part of In 5p lies far down, among the s bands, which pull its lower mark down to −12.2 eV, and can pull its centre too, which comes out at −3.72 eV, so neither is given as a value.", "Part of Ac 6d lies far down, among the s bands, which pull its lower mark down to −12.2 eV, and can pull its centre too, which comes out at −3.69 eV, so neither is given as a value.", "The highest energy at which K 3p holds most of the states is −13.71 eV, and the next band begins 1.15 eV above that."]}, "run_times": {"this_property": ["Our DFT code, r²SCAN+rVV10 single point with density of states (10 atoms, 4×4×4 k-mesh, 8×8×8 k-mesh for the density of states): 1.8 min on 16 vCPUs (Intel Xeon)."]}}